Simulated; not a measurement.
{"formula": "C14H12Cl2Te2", "space_group": "C2/c", "property": "Bader charges", "method": {"name": "r²SCAN+rVV10, with Bader's analysis of the density", "program": "our DFT code", "known_error": "In our tests on over 100 crystals, our DFT code's and VASP's mean charges of an element differed by 0.01 e in the median, and by about 0.3 e at most, in perchlorates, where our DFT code's match a calculation with all the electrons."}, "notes": ["Sites are numbered by element in the order of the structure's list, and are given only where an element's atoms differ by 0.05 e or more.", "A Bader charge is not an oxidation state: in a salt it's usually smaller, and in an alloy it also counts how the atoms share the space.", "Our own script averages the atoms' charges, and gives any maximum of the density on a bond between two like atoms of a non-metal or metalloid to those atoms.", "The values leave out spin–orbit coupling.", "The remaining notes are on the crystal's structure and ground state.", "In a crystal of molecules, the gap in r²SCAN+rVV10 was typically 35 to 45% narrower than by G₀W₀ in our tests."], "values": {"mean_charges_e": {"C": -0.05, "H": 0.07, "Te": 0.25, "Cl": -0.32}, "charges_of_unlike_sites_e": {"C1": -0.01, "C2": -0.33, "C3": -0.05, "C4": 0.02, "C5": -0.04, "C6": 0.09, "C7": -0.03}, "mean_basin_volumes_Å3": {"C": 10.3, "H": 6.4, "Te": 39.1, "Cl": 31.4}}, "structure": {"cell": {"a": 23.887, "b": 8.037, "c": 7.662, "beta": 97.86}, "sites": [["C", "8f", 0.0672, 0.0376, 0.1937], ["C", "8f", 0.0884, 0.119, 0.7443], ["C", "8f", 0.0973, 0.1804, 0.2493], ["C", "8f", 0.1403, 0.1335, 0.8535], ["C", "8f", 0.1493, 0.1671, 0.3544], ["C", "8f", 0.1645, 0.2961, 0.9186], ["C", "8f", 0.1703, 0.0112, 0.4064], ["H", "8f", 0.0271, 0.0501, 0.1095], ["H", "8f", 0.0801, 0.3015, 0.2084], ["H", "8f", 0.1324, 0.3872, 0.9397], ["H", "8f", 0.1734, 0.2776, 0.3966], ["H", "8f", 0.1946, 0.2816, 0.0377], ["H", "8f", 0.2102, -0.0005, 0.9925], ["Te", "8f", 0.0404, 0.3294, 0.6403], ["Cl", "8f", 0.2047, 0.3926, 0.7583]], "relaxed_in": "r²SCAN+rVV10", "starting_structure": "a measured one from the Crystallography Open Database"}, "ground_state": {"method": "r²SCAN+rVV10", "program": "our DFT code", "energy_above_hull_meV_per_atom": 191, "magnetic_order": "none"}, "notes_on_the_results": {"notes": ["The remaining notes are on the crystal's structure and ground state.", "Its volume ends 6% smaller than in the measured structure from which it began. The calculation leaves out thermal and zero-point expansion."]}, "run_times": {"this_property": ["Our DFT code, r²SCAN+rVV10 single point with Bader charges (60 atoms, 60 k-points): 35 s on 16 vCPUs (Intel Xeon)."]}}